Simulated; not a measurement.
{"formula": "SiC", "space_group": "F-43m", "property": "point defect", "of": {"defect": "interstitial Na"}, "method": {"name": "DD-RSH-CAM supercell at one k-point, with the atoms relaxed from where r²SCAN left them after a search in PBEsol, and corrected for its size, with r²SCAN's changes of energy in a larger supercell of 144 atoms", "program": "VASP 6.6.1, with our DFT code for the band gap and the permittivities, and pydefect 0.10.1 for the correction", "known_error": "This sort of defect wasn't checked systematically, but donors' levels deeper than 0.1 eV were 0.4 eV from measured ones on average, and anion vacancies' 0.2 eV; those tests had no larger supercell and no relaxation in the hybrid. This method failed a later check on impurities of many sorts, though it would have passed without the cases in Ge. It missed 6 of 24 measured levels, and we allowed at most a fifth. With each missed one put at a band edge, it was off by 19% of the gap on average, and a guess of mid-gap by 28%. That leaves out 82 more, which it hadn't settled or hadn't been run for. Of the 17 in hosts other than Ge it missed 3, and was off by 14%, against that guess's 25%."}, "notes": ["Charges from +1 to −1 were calculated, in a supercell of 72 atoms whose images lie 9.7 Å apart. There, at one mean-value k-point, away from Γ, VASP relaxed eight defect structures with PBEsol, and then, with r²SCAN, the best at each charge that the defect held. A relaxation stops, often at its first step in the second functional, once it is predicted to gain under 4 meV more in the first or 8 meV in the second, and that gain is counted. One that runs out of steps may have up to 50 meV left. The size correction (after Kumagai and Oba) uses a static permittivity of 9.8.", "Only its likeliest places were calculated, so a lower one may have been missed. Only the nearest neighbours are listed, so longer bonds may be left out.", "A shallow level's depth isn't the hybrid's own, since the model takes its mass and permittivity from the study in r²SCAN.", "The remaining notes are on the crystal's structure and ground state.", "The gap in r²SCAN is typically 20 to 30% too narrow, by our tests."], "caution": "Some of these results are doubtful; see the notes after them.", "values": {"host_band_gap_eV": 2.46, "stable_charges": [1, 0], "transition_levels": [{"charges": "+1/0", "above_valence_band_eV": 2.41, "below_conduction_band_eV": 0.04, "kind": "shallow donor"}]}, "structure": {"cell": {"a": 4.356}, "sites": [["Si", "4a", 0, 0, 0], ["C", "4c", 0.25, 0.25, 0.25]], "relaxed_in": "r²SCAN", "starting_structure": "a measured one from the Crystallography Open Database"}, "ground_state": {"method": "r²SCAN", "program": "our DFT code", "energy_above_hull_meV_per_atom": 0, "magnetic_order": "none"}, "notes_on_the_results": {"notes": ["VASP then relaxed the perfect cell and two of the defect's structures in DD-RSH-CAM, on the same lattice. The perfect cell's atoms hardly moved. The valence-band top is the perfect cell's highest level, moved by r²SCAN's step from its k-point to the true top, and the gap of 2.5 eV is DD-RSH-CAM's by our DFT code. DD-RSH-CAM's share of exact exchange falls from 100% at short range to 15% at long range, which is the inverse of the crystal's electronic permittivity, and is half way between at 0.3 Å.", "With r²SCAN, VASP also relaxed the states that are stable or nearly so in a larger supercell, of 144 atoms whose images lie 12.7 Å apart, and corrected them likewise. That changed their energies by −0.06 eV at +1. DD-RSH-CAM wasn't run in that cell, and its energies at those charges are given the same changes.", "As the Fermi level rises through the gap, the defect's charge goes from +1 to 0. (+1/0) is shallow: no deeper state of its electron was found, and a hydrogen-like model with a calculated band mass of 0.29 free-electron masses binds it by roughly 0.042 eV. No negative state was found to be stable in the gap.", "Counting from the valence-band top, the study from r²SCAN's energies, in HSE06's gap of 2.2 eV, has (+1/0) shallow, about 0.042 eV from the conduction-band bottom by a hydrogen-like model.", "At a charge of +1, it has 4 C at 1.99 Å and 6 Si at 2.32 Å.", "In DD-RSH-CAM some of the charge is in a band at a charge of 0, so that state is left out.", "The defect's own relaxation in DD-RSH-CAM gained 0.00 eV at +1.", "These further numbers aren't settled. A state at a charge of 0 isn't counted, since some of the charge is in a band. If it is counted, then by DD-RSH-CAM's own states, at +1 and 0, (+1/0) lies 0.24 eV inside the conduction band. The energy of so spread an electron depends on the cell. At its one k-point, the perfect crystal's lowest empty level lies 0.79 eV above the conduction-band bottom, and the electron gains up to 0.31 eV by exchange with itself.", "The functionals r²SCAN, HSE06 and DD-RSH-CAM agree that this defect can turn positive (a donor level), and that it is stable at a charge of +1 and 0. A level counts here however deep it is, and needn't dope the crystal. The one level that can be compared is (+1/0): r²SCAN, HSE06 and DD-RSH-CAM make it shallow by the same hydrogen-like model, and differ by under 1% of the gap. These results aren't independent: each hybrid starts from r²SCAN's structures and spins and tries no other charge, and r²SCAN takes HSE06's band edges.", "Across a series of dopants between the atoms in this crystal, r²SCAN, HSE06 and DD-RSH-CAM agree on the trend of the levels that all three give as values. Among 9 dopants, 35 pairs of those levels have the same charges and lie at least 5% of the gap apart in some functional, and all three put 35 of these pairs in the same order. That leaves out any level that one of them doesn't settle, on which they may agree less. On whether a dopant can turn positive, negative, both or neither anywhere in the gap, they agree for 9 of the 9 whose stable charges all three give."]}, "run_times": {"this_property": ["Our DFT code, r²SCAN DFPT permittivity and Born charges with their ground state (2 atoms, 432 k-points, further k-points of its own for the field's response): 5 s on 4 vCPUs (Intel Xeon Platinum 8488C).", "Our DFT code, RPA@r²SCAN dielectric matrix at one q-point with its ground state (2 atoms, 16 k-points, 186 empty bands, 150 eV screening cutoff): 2 s on 4 vCPUs (Intel Xeon).", "Our DFT code, DD-RSH-CAM single point (2 atoms, 432 k-points): 3 s on 16 vCPUs (AMD EPYC).", "Our DFT code, DD-RSH-CAM's screened stand-in single point with band energies (2 atoms, 432 k-points, bands at 1 k-point): 5 s on 16 vCPUs (AMD EPYC).", "Our DFT code, r²SCAN single point (2 atoms, 432 k-points): 3 s on 4 vCPUs (AMD EPYC).", "Our DFT code, HSE06 single point with band energies (2 atoms, 432 k-points, bands at 1 k-point): 4 s on 16 vCPUs (AMD EPYC).", "Our DFT code, r²SCAN single point with band energies (2 atoms, 10×10×10 k-mesh, bands at 4 k-points): 3 s on 4 vCPUs (AMD EPYC).", "Our DFT code, r²SCAN DFPT Γ-point phonons, permittivity and Born charges with their ground state (2 atoms, 432 k-points, further k-points of its own for the field's response): 5 s on 4 vCPUs (AMD EPYC).", "pydefect, finite-size charge corrections, 10 runs: 2 to 3 s each on 4 vCPUs, summing to 21 s.", "Its runs, timed or not, include those on the perfect crystal, and the semilocal search for the defect's structures."]}}